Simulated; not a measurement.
{"material": "amorphous Ga₉₁Ge₉ oxide", "family": "amorphous oxide semiconductors", "design": {"base": "Ga", "second": "Ge", "second_percent": 9, "third": null, "third_percent": 0, "fourth": null, "fourth_percent": 0}, "nominal_atomic_percent": {"Ga": 35.76, "Ge": 3.54, "O": 60.71}, "method": "One cell of this glass, which learned potentials quenched from the melt and DFT then relaxed. One cell's values scatter about the glass's. Springs kept the hot anions from pairing. So fast a quench leaves more disorder than a real glass has, and the composition may really crystallise or unmix. VASP then calculated the cells in r²SCAN+rVV10 at one k-point, without spin. A cell counts as relaxed if no force is over 0.15 eV/Å. A learned potential proposes how the ions follow a strain or a field, and directions in which it slides are pinned. That can leave one cell's modulus a fifth too high. The moduli are Voigt's averages, an upper bound. Neighbours are counted within 1.32 times the cation's usual distance to its three nearest anions, and their means are over the cations. The mean bond length averages each kind of bond's median. The formation energy is from the elements' crystals and molecules, whose runs had their own cutoff and k-meshes, with no correction. The electrons' responses are plain r²SCAN's. The spectrum is of independent electrons on a finer mesh, with the empty bands raised by HSE06's shift. Tauc's line is fitted where α is 30,000 to 200,000 per cm, and no gap is given where it ends well below the cells' lowest transitions. The index is at 633 nm, from ε∞ in a finite field, with that spectrum's dispersion.", "check_against_measurements": {"summary": "Against measurements on dense films and bulk glasses of oxides and oxynitrides, this method's mean error, and its root-mean-square error in a change, were: density 1% low and 5% (45 cases); Young's modulus 18% low and 21% (29 cases); index 1% high and 3% (34 cases); dielectric constant κ 3% low and 37% (76 cases); Tauc gap 13% low and 23% (31 cases, and 1 with no value). Over amorphous materials of all sorts, they were 1% high and 2% for 50 bond lengths, and 1% high and 13% for 53 coordination numbers. No formation energy or thermal conductivity was compared.", "properties": {"density": {"bar": "met", "least_change_taken_as_resolved": "12%"}, "Young's modulus": {"bar": "missed, with an error in a change of 21% (23% among films), against a bar of 11% and 64% for predicting no change", "least_change_taken_as_resolved": "26%"}, "refractive index": {"bar": "missed, with an error in a change of 4.1% among films, against a bar of 3.5% and 19% for predicting no change", "least_change_taken_as_resolved": "7%"}, "dielectric constant κ": {"bar": "missed, with an error in a change of 37% (45% among films), against a bar of 15% and 90% for predicting no change", "least_change_taken_as_resolved": "57%"}, "mean bond length": {"bar": "missed, with an error in a change of 2.7% among films, against a bar of 2% and 22% for predicting no change", "least_change_taken_as_resolved": "4%"}, "mean coordination number": {"bar": "missed, with an error in a change of 13% (15% among films), against a bar of 10% and 69% for predicting no change", "least_change_taken_as_resolved": "17%"}}}, "atoms_in_the_cell": {"Ga": 36, "Ge": 4, "O": 62}, "density_g_per_cm3": 5.514, "youngs_modulus_gpa": 131.519, "mean_coordination": 4.875, "mean_bond_length_angstrom": 1.901, "formation_energy_ev_per_atom": -1.992, "static_dielectric_constant": 13.784, "refractive_index": 1.93, "bulk_modulus_gpa": 123.531, "shear_modulus_gpa": 49.721, "electronic_dielectric_constant": 3.618, "hse06_gap_between_levels_at_gamma_ev": 3.606, "failures": [], "structure_from_the_learned_potential": {"cubic_cell_side_angstrom": 10.48, "positions_angstrom": {"Ga": [[0.189, 3.882, 2.397], [9.238, 5.783, 7.976], [8.745, 4.952, 4.811], [8.083, 1.253, 8.673], [9.669, 7.935, 5.801], [4.956, 7.567, 7.579], [3.692, 3.95, 2.464], [1.91, 6.879, 7.467], [10.265, 7.25, 10.234], [1.464, 8.558, 4.196], [5.403, 3.601, 5.07], [6.791, 7.898, 4.236], [6.009, 3.538, 8.182], [0.065, 10.144, 8.362], [6.252, 0.237, 2.883], [5.51, 7.48, 1.508], [7.977, 9.264, 0.98], [2.174, 2.864, 4.768], [7.056, 4.872, 2.425], [8.013, 1.889, 4.913], [2.65, 9.543, 6.655], [2.39, 7.347, 1.617], [9.609, 6.876, 2.644], [4.005, 0.452, 4.338], [7.074, 6.085, 9.598], [10.404, 2.862, 6.993], [9.411, 3.911, 10.072], [2.177, 3.034, 0.158], [5.406, 2.608, 0.655], [5.917, 10.239, 9.751], [3.279, 0.292, 1.075], [5.881, 0.638, 6.607], [4.034, 5.511, 10.017], [2.981, 4.228, 7.426], [3.212, 1.059, 8.492], [8.428, 1.957, 1.583]], "Ge": [[7.721, 8.965, 7.583], [10.469, 0.863, 3.883], [3.904, 6.518, 4.679], [0.55, 10.134, 1.05]], "O": [[0.729, 6.692, 1.312], [6.364, 1.029, 0.847], [0.14, 9.223, 9.995], [3.231, 8.189, 7.767], [7.64, 0.244, 7.015], [7.854, 9.997, 9.45], [5.324, 6.405, 8.934], [3.0, 4.655, 0.869], [4.096, 0.163, 9.852], [2.573, 7.179, 3.523], [2.186, 9.166, 1.19], [6.191, 1.678, 8.531], [9.537, 9.025, 7.35], [3.615, 2.221, 1.189], [2.892, 9.599, 4.844], [9.108, 0.4, 4.808], [5.176, 7.201, 5.761], [2.782, 5.935, 6.053], [9.25, 0.153, 1.325], [7.909, 7.323, 8.392], [5.219, 7.332, 3.333], [6.553, 6.036, 0.954], [3.908, 7.051, 0.696], [7.442, 4.656, 8.332], [4.244, 4.857, 4.115], [5.719, 10.423, 4.797], [10.108, 4.107, 8.293], [1.238, 1.323, 4.992], [7.753, 8.276, 5.779], [9.022, 5.736, 9.991], [4.026, 0.566, 6.892], [7.894, 6.48, 3.454], [1.538, 1.028, 0.501], [9.404, 6.072, 6.142], [7.205, 9.156, 2.796], [9.03, 7.8, 1.109], [6.501, 2.305, 5.896], [7.357, 1.698, 3.141], [7.031, 4.316, 4.318], [10.047, 2.161, 2.766], [3.95, 2.32, 4.478], [0.818, 10.087, 2.943], [8.483, 3.911, 1.648], [1.64, 3.449, 6.419], [4.384, 0.016, 2.552], [1.165, 8.235, 6.09], [1.75, 0.087, 7.878], [4.727, 3.907, 6.864], [2.711, 2.769, 8.859], [2.717, 5.526, 8.665], [8.469, 2.333, 10.164], [5.887, 9.157, 7.929], [5.542, 3.719, 2.144], [9.257, 3.201, 5.534], [0.496, 3.679, 0.585], [9.87, 1.377, 8.024], [10.18, 8.008, 3.999], [10.084, 5.214, 3.477], [5.179, 3.891, 9.823], [0.339, 6.864, 8.472], [6.206, 8.792, 0.436], [1.94, 3.653, 3.144]]}}, "structure_relaxed_by_dft": {"cubic_cell_side_angstrom": 10.453, "positions_angstrom": {"Ga": [[0.19, 3.892, 2.424], [9.186, 5.754, 7.96], [8.757, 4.787, 4.882], [8.028, 1.29, 8.716], [9.618, 7.887, 5.772], [4.922, 7.521, 7.468], [3.768, 3.931, 2.436], [1.875, 6.842, 7.43], [10.164, 7.247, 10.2], [1.44, 8.436, 4.178], [5.46, 3.629, 5.053], [6.702, 7.861, 4.204], [6.033, 3.467, 8.029], [0.016, 10.104, 8.339], [6.166, 0.352, 3.017], [5.443, 7.465, 1.442], [7.895, 9.302, 1.136], [2.335, 3.034, 4.727], [7.058, 4.917, 2.429], [8.131, 1.567, 5.274], [2.609, 9.485, 6.621], [2.342, 7.284, 1.538], [9.539, 6.845, 2.624], [3.746, 0.507, 4.308], [7.025, 6.045, 9.522], [10.4, 2.859, 7.09], [9.379, 3.904, 10.113], [2.185, 3.037, 0.192], [5.48, 2.612, 0.6], [5.852, 10.078, 9.548], [3.267, 0.271, 1.067], [5.763, 0.704, 6.578], [4.041, 5.489, 9.941], [2.948, 4.164, 7.445], [3.134, 1.037, 8.493], [8.325, 1.94, 1.731]], "Ge": [[7.692, 8.957, 7.505], [0.242, 0.876, 3.871], [3.866, 6.53, 4.589], [0.53, 10.101, 1.028]], "O": [[0.657, 6.629, 1.292], [6.506, 1.13, 1.134], [0.105, 9.199, 9.957], [3.214, 8.156, 7.754], [7.604, 0.33, 6.831], [7.79, 9.966, 9.286], [5.298, 6.396, 8.841], [3.041, 4.658, 0.851], [4.085, 0.14, 9.819], [2.495, 7.068, 3.435], [2.16, 9.114, 1.116], [6.109, 1.57, 8.582], [9.481, 9.012, 7.298], [3.671, 2.219, 1.146], [2.959, 9.349, 4.826], [9.637, 0.421, 5.131], [5.183, 7.172, 5.668], [2.76, 5.928, 5.98], [9.204, 0.211, 1.266], [7.854, 7.319, 8.345], [5.113, 7.375, 3.258], [6.475, 6.012, 0.89], [3.863, 7.072, 0.582], [7.437, 4.642, 8.216], [4.285, 4.892, 4.05], [5.525, 0.048, 4.824], [10.137, 4.123, 8.351], [1.838, 1.253, 4.541], [7.707, 8.273, 5.73], [8.936, 5.72, 9.993], [3.921, 0.613, 6.868], [7.781, 6.531, 3.308], [1.539, 1.036, 0.505], [9.359, 6.025, 6.128], [7.136, 9.224, 2.889], [8.967, 7.84, 1.113], [6.527, 2.423, 6.091], [7.511, 1.584, 3.484], [7.021, 4.398, 4.344], [10.104, 2.143, 2.828], [4.09, 2.432, 4.383], [0.774, 9.96, 2.888], [8.498, 3.881, 1.733], [1.641, 3.342, 6.388], [4.303, 0.041, 2.571], [1.115, 8.167, 6.089], [1.683, 0.087, 7.814], [4.668, 3.931, 6.825], [2.646, 2.757, 8.842], [2.67, 5.506, 8.631], [8.32, 2.407, 10.169], [5.838, 9.158, 7.79], [5.614, 3.713, 2.108], [9.258, 3.101, 5.64], [0.505, 3.676, 0.615], [9.807, 1.381, 8.083], [10.111, 7.962, 3.979], [10.017, 5.195, 3.532], [5.21, 3.867, 9.706], [0.298, 6.857, 8.45], [6.171, 8.848, 0.459], [1.973, 3.763, 3.109]]}}, "run_times": ["melt and quench on the learned potential PET-MAD-S 1.6 (with VASP's single points, to correct its pressure), 6 runs (99 to 102 atoms): 2,317 to 5,276 s each on 16 vCPUs (AMD EPYC, Intel Xeon).", "r²SCAN+rVV10 relaxation in VASP, 6 runs (99 to 102 atoms): 455 to 2,663 s each on 16 vCPUs (AMD EPYC, Intel Xeon).", "r²SCAN response to a field in VASP, 4 runs (99 to 102 atoms): 2,506 to 4,843 s each on 16 vCPUs (AMD EPYC).", "r²SCAN+rVV10 force constants in VASP, 4 runs (99 to 102 atoms): 1,022 to 2,897 s each on 16 vCPUs (AMD EPYC, Intel Xeon).", "r²SCAN+rVV10 elastic constants in VASP, 6 runs (99 to 102 atoms): 1,969 to 3,846 s each on 16 vCPUs (AMD EPYC, Intel Xeon).", "HSE06 levels in VASP, 4 runs (99 to 102 atoms): 234 to 613 s each on 16 vCPUs (AMD EPYC, Intel Xeon).", "r²SCAN optical spectrum in VASP, 4 runs (99 to 102 atoms): 1,353 to 4,030 s each on 16 vCPUs (AMD EPYC, Intel Xeon)."]}